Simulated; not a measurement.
{"formula": "W2RhB2", "space_group": "P4/mbm", "property": "Bader charges", "method": {"name": "r²SCAN, with Bader's analysis of the density", "program": "our DFT code", "known_error": "In our tests on over 100 crystals, our DFT code's and VASP's mean charges of an element differed by 0.01 e in the median, and by about 0.3 e at most, in perchlorates, where our DFT code's match a calculation with all the electrons."}, "notes": ["A Bader charge is not an oxidation state: in a salt it's usually smaller, and in an alloy it also counts how the atoms share the space.", "Our own script averages the atoms' charges, and gives any maximum of the density on a bond between two like atoms of a non-metal or metalloid to those atoms.", "Electrons between the atoms, as in an electride, count as an atom's unless the density has a maximum there.", "The values leave out spin–orbit coupling."], "caution": "The crystal's structure or ground state is in some doubt; see the notes after the results.", "structure": {"cell": {"a": 5.536, "c": 3.635}, "sites": [["W", "4g", 0.1697, 0.6697, 0], ["Rh", "2b", 0, 0, 0.5], ["B", "4h", 0.385, 0.885, 0.5]], "relaxed_in": "r²SCAN", "starting_structure": "a calculated one from the Alexandria database"}, "values": {"mean_charges_e": {"W": 0.97, "Rh": -0.65, "B": -0.64}, "mean_basin_volumes_Å3": {"W": 12.8, "Rh": 14.1, "B": 8.0}}, "ground_state": {"method": "r²SCAN", "program": "our DFT code", "energy_above_hull_meV_per_atom": 83, "magnetic_order": "none"}, "notes_on_the_results": {"notes": ["The remaining notes are on the crystal's structure and ground state.", "Another structure of this formula, one built by analogy with a form of W₂CoB₂, in space group Immm, lies 73 meV per atom below the crystal."]}, "run_times": {"this_property": ["Our DFT code, r²SCAN single point with Bader charges (10 atoms, 784 k-points): 45 s on 4 vCPUs (Intel Xeon)."]}}